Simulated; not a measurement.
{"formula": "CrPSe3S", "space_group": "C2/m", "property": "surface energy and band edges", "of": {"face": "(1 1 1)", "termination": "Se, with CrS at 0.74 Å beneath it as cut"}, "method": {"name": "r²SCAN+rVV10 on a slab, with HSE06 for the band edges that are marked so", "program": "dft", "known_error": "Magnets with a gap are untested, and on ten faces of other crystals ionisation energies were on average 0.8 eV too low in r²SCAN and 0.4 eV off in HSE06, and up to 1.7 and 1.1 too low."}, "notes": ["The slab was started in the crystal's magnetic order, and no other was tried at the face.", "Layers, chains or molecules can stay where the learned potential left them, with forces under the limit, so the outer atoms' moves are unsure.", "The moments are sizes, for each element's outermost atoms, however deep those lie. Each is within a sphere whose radius is about 0.4 of its atom's shortest bond, so a change in that bond at the face changes the value by that alone.", "The cut breaks 3.2 Cr–Se (2.57 Å) bonds per nm², for the two new faces together.", "The slab's atoms weren't shaken in DFT, so any distortion that orders the orbitals at the face may have been missed. In our tests with a U on six faces whose ions have a choice of orbitals, shaking lowered two surface energies, by 12 and 23%.", "The slab is bare and stoichiometric. A learned potential (PET-OMat) chose its cut and starting positions, from which r²SCAN+rVV10 relaxed it, with its middle held. A reconstruction may have been missed.", "The remaining notes are on the crystal's structure and ground state.", "Without a U, the gap in r²SCAN+rVV10 of a compound with moments on an open d shell can be several times too narrow.", "r²SCAN+rVV10 can choose the wrong magnetic order, or give one to a crystal that really has none."], "structure": {"cell": {"a": 11.434, "b": 7.463, "c": 6.455, "beta": 90.91}, "sites": [["Cr", "4g", 0, 0.2415, 0], ["P", "4i", 0.2004, 0, 0.8383], ["Se", "4i", 0.3976, 0, 0.8061], ["Se", "8j", 0.1334, 0.2438, 0.6947], ["S", "4i", 0.1249, 0, 0.1314]], "relaxed_in": "r²SCAN+rVV10", "starting_structure": "a calculated one from the Open Quantum Materials Database", "slab": {"atoms": 120, "thickness_A": 22.4, "surface_cell": {"a": 6.83, "b": 18.08, "gamma": 86.3}}}, "values": {"surface_energy_J_per_m2": 0.32, "ionisation_energy_eV": 5.54, "electron_affinity_eV": 4.9, "ionisation_energy_hse06_eV": 5.89, "electron_affinity_hse06_eV": 4.61, "gap_at_face_eV": 0.64, "tensile_surface_stress_averaged_over_directions_N_per_m": 0.3, "outer_atoms_move_out_from_slab_middle_A": {"Se": -0.08}, "moment_within_spheres_of_topmost_atoms_μB": {"Cr": 2.78}, "their_moment_within_spheres_in_the_crystal_μB": {"Cr": 2.79}}, "ground_state": {"method": "r²SCAN+rVV10", "program": "dft", "energy_above_hull_meV_per_atom": 12, "magnetic_order": "antiferromagnetic"}, "run_times": {"this_property": ["The learned potential PET-OMat, first guess at the structure, which DFT may not use (24 atoms): 7 s on 4 vCPUs (Intel Xeon).", "The learned potential PET-OMat, screening and relaxations of candidate slabs, 4 runs: from 58 s (at most 96 atoms, 1 face) to 4.9 min (at most 96 atoms, 13 faces) on 16 vCPUs, summing to 11 min.", "r²SCAN+rVV10 relaxation in a fixed cell, 6 runs (spin-polarised, cell with vacuum): from 60 s (24 atoms, 16 k-points, 5 steps) to 4.8 min (120 atoms, 8 k-points, 5 steps) on 16 vCPUs (Intel Xeon), summing to 17 min.", "r²SCAN+rVV10 single point, 12 runs (spin-polarised): from 11 s (24 atoms, 9 k-points, cell with vacuum) to 8.8 min (120 atoms, 10 k-points, cell with vacuum) on 16 vCPUs (Intel Xeon), summing to 27 min.", "r²SCAN+rVV10 single point with band energies, 5 runs (spin-polarised): from 18 s (24 atoms, 18 k-points, bands at 1 k-point) to 15 min (120 atoms, 10 k-points, bands at 17 k-points, cell with vacuum) on 16 vCPUs (Intel Xeon), summing to 28 min.", "HSE06 single point (24 atoms, 18 k-points, spin-polarised): 43 s on 16 vCPUs (AMD EPYC).", "HSE06 single point, 3 runs (spin-polarised, cell with vacuum): from 87 s (24 atoms, 9 k-points) to 16 min (72 atoms, 3 k-points) on 16 vCPUs (Intel Xeon), summing to 32 min.", "Together these used 31 vCPU-hours.", "These runs were for 3 cuts of its faces together."]}}